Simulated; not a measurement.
{"formula": "Pr4Si3S12", "space_group": "R3c", "property": "Bader charges", "method": {"name": "r²SCAN, with Bader's analysis of the density", "program": "our DFT code", "known_error": "In our tests on ten compounds of lanthanides with 4f in the core, our DFT code's charge on the lanthanide was 0.03 to 0.08 e higher than VASP's, and no other element's differed by more."}, "notes": ["A Bader charge is not an oxidation state: in a salt it's usually smaller, and in an alloy it also counts how the atoms share the space.", "Our own script averages the atoms' charges, and gives any maximum of the density on a bond between two like atoms of a non-metal or metalloid to those atoms.", "The remaining notes are on the crystal's structure and ground state.", "A real form can lie above another if it is made at high pressure or temperature. DFT can also misrank two forms, as r²SCAN puts rutile above anatase, and hcp Co above bcc.", "Pr is calculated as trivalent, with its 4f electrons held in the core, so their moment and levels are left out. Its PAW file is pslibrary's, regenerated with an added f projector that was set by agreement with VASP.", "The gap in r²SCAN is usually too narrow, but the 4f levels that are left out, above all Pr's and Tb's, can really lie inside a wide gap, and make the real one narrower still."], "values": {"mean_charges_e": {"Pr": 2.02, "Si": 2.71, "S": -1.35}, "mean_basin_volumes_Å3": {"Pr": 19.7, "Si": 5.5, "S": 28.0}}, "structure": {"cell": {"a": 19.301, "c": 8.021}, "sites": [["Pr", "6a", 0, 0, 0], ["Pr", "18b", 0.0034, 0.232, 0.2079], ["Si", "18b", 0.1476, 0.4673, 0.3237], ["S", "18b", 0.0002, 0.2674, 0.8486], ["S", "18b", 0.0832, 0.2015, 0.5077], ["S", "18b", 0.1257, 0.0602, 0.7498], ["S", "18b", 0.1537, 0.3813, 0.1702]], "relaxed_in": "r²SCAN", "starting_structure": "a calculated one from the Materials Project"}, "ground_state": {"method": "r²SCAN", "program": "our DFT code", "energy_above_hull_meV_per_atom": 14, "magnetic_order_without_4f_moments": "none"}, "notes_on_the_results": {"notes": ["The remaining notes are on the crystal's structure and ground state.", "The crystal lies 14 meV per atom above another structure of this formula, one built by analogy with a form of Gd₄Si₃S₁₂, in space group P2_1/c."]}, "run_times": {"this_property": ["Our DFT code, r²SCAN single point with Bader charges (38 atoms, 54 k-points): 38 s on 16 vCPUs (AMD EPYC)."]}}